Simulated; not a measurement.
{"formula": "IrSb3", "space_group": "Im-3", "property": "orbital make-up of the electronic states", "method": {"name": "r²SCAN, with Löwdin's projections of the states", "program": "our DFT code", "known_error": "In our tests on 61 crystals, our DFT code and VASP agreed within 0.05 eV on a centre and 1 point on a share nine times in ten, but another choice of orbitals often changes a share by 10 to 60% of itself, and typically moves a centre by 0.1 eV, or by 0.3 for an early metal's d and 0.7 for a metal's p."}, "notes": ["Our DFT code projects the states on free atoms' orbitals, made orthogonal by Löwdin's method, and our own script averages over energy, so counts and shares are approximate.", "A shell's centre is the mean energy of the middle 80% of its filled states, over all its element's atoms, and its marks are the means around their 10% and 90% points. Its count includes its share of the bonds, so a formally empty shell has one too.", "Energies are from the valence-band top, and states are counted down to −12 eV, or −17 for Sb 5s and Sb 5p. A shell may have gaps between its marks, so its centre is a mean and needn't be a level. Weight in a distant band can pull a mark far out, and the centre too.", "The shares of the highest filled and the lowest empty state are means over any states that are degenerate with them. Those within 0.3 eV can differ, since a flatter band nearby can outweigh that state.", "The rest of the states lies in shells that aren't named, such as most elements' outer s, or in no orbital, as between the atoms. Most metals' empty p shells aren't projected on, so their neighbours' counts and shares take in part of that weight.", "These states are calculated without spin–orbit coupling, which would split Ir 5d and Sb 5p, and could mix or swap the make-up of the band edges.", "The remaining notes are on the crystal's structure and ground state.", "The ground state's two gaps alone don't show whether spin–orbit coupling has inverted the bands."], "caution": "Some of these results are doubtful; see the notes after them.", "structure": {"cell": {"a": 9.327}, "sites": [["Ir", "8c", 0.25, 0.25, 0.25], ["Sb", "24g", 0, 0.1534, 0.3397]], "relaxed_in": "r²SCAN", "starting_structure": "a measured one from the Crystallography Open Database"}, "values": {"filled_shells": {"Ir 5d": {"electrons_per_atom": 8.1, "centre_eV": -3.43, "lower_mark_eV": -5.7, "upper_mark_eV": -1.8}, "Sb 5s": {"electrons_per_atom": 1.7, "centre_eV": -9.88, "lower_mark_eV": -12.1, "upper_mark_eV": -5.4}, "Sb 5p": {"electrons_per_atom": 3.2, "centre_eV": -3.65, "lower_mark_eV": -7.6, "upper_mark_eV": -1.3}}, "shares_within_0.3_eV_of_the_valence_band_top_percent": {"Sb 5p": 81, "Ir 5d": 6, "Sb 5s": 5, "the rest": 8}, "shares_within_0.3_eV_of_the_conduction_band_bottom_percent": {"Sb 5p": 38, "Ir 5d": 32, "Sb 5s": 24, "the rest": 7}, "shares_of_the_highest_filled_state_percent": {"Sb 5p": 91, "the rest": 9}, "shares_of_the_lowest_empty_state_percent": {"Ir 5d": 45, "Sb 5s": 37, "Sb 5p": 11, "the rest": 7}}, "ground_state": {"method": "r²SCAN", "program": "our DFT code", "energy_above_hull_meV_per_atom": 0, "magnetic_order": "none"}, "notes_on_the_results": {"notes": ["At the valence-band top the band is so light that few k-points lie near it, so the shares within 0.3 eV of it may be off by 10 points.", "The remaining notes are on the crystal's structure and ground state.", "In r²SCAN, a gap as narrow as this crystal's is often half the real one, or less."]}, "run_times": {"this_property": ["Our DFT code, r²SCAN single point with density of states (16 atoms, 5×5×5 k-mesh, 9×9×9 k-mesh for the density of states): 18 s on 16 vCPUs (AMD EPYC)."]}}